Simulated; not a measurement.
{"formula": "C3H15Mo3N3S4", "space_group": "P-1", "property": "spin–orbit splittings at the band edges", "method": {"name": "r²SCAN with spin–orbit coupling", "program": "dft", "known_error": "In our tests on 11 semiconductors with no atom heavier than tellurium, r²SCAN's split-off energies were typically 5% under the measured ones (in Carrier and Wei, arXiv:cond-mat/0403409), while its gaps are usually too narrow, and its spin splittings have had only one test against measurement (Sakano et al., arXiv:1205.3005)."}, "notes": ["The bands, and so the gap, were made self-consistent with spin–orbit coupling, with no atom moved.", "The crystal has an inversion, which with time reversal keeps every level twofold, so no band's spins are split.", "Coordinates of k are in the reciprocal axes of the conventional cell."], "caution": "The crystal's structure or ground state is in some doubt; see the notes after the results.", "values": {"r²SCAN_gap_without_the_coupling_eV": 0.65, "r²SCAN_gap_with_the_coupling_eV": 0.64, "valence_top_at": "zone-boundary point k = (0.5, 0, 0)", "conduction_bottom_at": "zone-boundary point k = (0, 0.5, −0.5)", "valence_spin_splitting_meV": 0, "valence_spin_splitting_coefficient_α_eV_Å": 0, "conduction_spin_splitting_meV": 0, "conduction_spin_splitting_coefficient_α_eV_Å": 0}, "structure": {"cell": {"a": 9.07, "b": 9.113, "c": 9.468, "alpha": 117.03, "beta": 103.98, "gamma": 106.09}, "sites": [["N", "2i", 0.072, 0.4012, 0.0983], ["N", "2i", 0.2373, 0.0287, 0.4906], ["N", "2i", 0.3792, 0.7922, 0.796], ["H", "2i", -0.0016, 0.1395, 0.0567], ["H", "2i", 0.0381, 0.6465, 0.0049], ["H", "2i", 0.0597, 0.714, 0.7911], ["H", "2i", 0.0891, 0.5272, 0.192], ["H", "2i", 0.0987, 0.1349, 0.3876], ["H", "2i", 0.0906, 0.9289, 0.2254], ["H", "2i", 0.156, 0.3246, 0.2692], ["H", "2i", 0.1494, 0.5759, 0.5785], ["H", "2i", 0.1367, 0.9336, 0.4809], ["H", "2i", 0.2259, 0.7752, 0.5743], ["H", "2i", 0.279, 0.1409, 0.3445], ["H", "2i", 0.3137, 0.9672, 0.4611], ["H", "2i", 0.3262, 0.6265, 0.5303], ["H", "2i", 0.3324, 0.8745, 0.8662], ["H", "2i", 0.4909, 0.8826, 0.8167], ["Mo", "2i", 0.3042, 0.4513, 0.037], ["Mo", "2i", 0.3816, 0.2848, 0.7743], ["Mo", "2i", 0.4403, 0.6302, 0.9101], ["C", "2i", 0.0391, 0.2808, 0.1625], ["C", "2i", 0.1723, 0.0591, 0.3526], ["C", "2i", 0.2629, 0.6869, 0.6081], ["S", "2i", 0.149, 0.3743, 0.7424], ["S", "2i", 0.2652, 0.1324, 0.9066], ["S", "2i", 0.3719, 0.7798, 0.1613], ["S", "2i", 0.4832, 0.533, 0.324]], "relaxed_in": "r²SCAN+rVV10", "starting_structure": "a measured one from the Crystallography Open Database"}, "ground_state": {"method": "r²SCAN+rVV10", "program": "dft", "energy_above_hull_meV_per_atom": 95, "magnetic_order": "none"}, "notes_on_the_results": {"notes": ["Without the coupling, neither edge is a threefold level that lies clear of the other bands, so no split-off energy is given.", "The remaining notes are on the crystal's structure and ground state.", "In our tests on crystals of molecules, so narrow a gap in r²SCAN+rVV10 was typically 25 to 40% narrower than HSE06's."]}, "run_times": {"this_property": ["r²SCAN single point, 2 runs (56 atoms): 8 s (3×3×3 k-mesh) and 37 s (4×4×4 k-mesh) on 16 vCPUs.", "r²SCAN single point with band energies, 2 runs (56 atoms, 4×4×4 k-mesh): 68 s (bands at 29 k-points) and 78 s (bands at 142 k-points) on 16 vCPUs (Intel Xeon).", "r²SCAN+SOC single point with band energies (56 atoms, 3×3×3 k-mesh, with a search for the band edges over many further k-points): 35 s on 16 vCPUs (Intel Xeon).", "Together these used 60 vCPU-minutes."]}}